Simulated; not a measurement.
{"formula": "BeZnGe2As4", "space_group": "I-42m", "property": "point defect", "of": {"defect": "Zn on Be's site"}, "method": {"name": "HSE06 supercell at one k-point, with the atoms held where r²SCAN left them after a search in PBEsol, and corrected for its size", "program": "VASP 6.6.1, with our DFT code for the band gap and the permittivities, and pydefect 0.10.1 for the correction", "known_error": "This sort of defect wasn't checked systematically, but donors' levels deeper than 0.1 eV were 0.3 eV from measured ones on average, and anion vacancies' 0.5 eV; those tests had no host whose gap r²SCAN closes."}, "notes": ["Charges from +2 to −2 were calculated, in a supercell of 48 atoms whose images lie 10.3 Å apart. There, at one mean-value k-point, away from Γ, VASP relaxed 15 defect structures with PBEsol, and then, with r²SCAN, the best at each charge that the defect held. A relaxation stops, often at its first step in the second functional, once it is predicted to gain under 4 meV more in the first or 8 meV in the second, and that gain is counted. One that runs out of steps may have up to 50 meV left. The size correction (after Kumagai and Oba) uses a static permittivity of 12.9 to 13.2 by axis, from our DFT code's perturbation theory with r²SCAN. That functional gives this crystal a direct gap of only 0.35 eV, so the permittivity is a rough one, from a coarse k-mesh that avoids the points of high symmetry.", "VASP then ran HSE06 on one of the defect's structures and on the perfect cell, with the atoms held. Those are the states that were stable in r²SCAN or might become so, and the hybrid hasn't tested any other charge. The valence-band top is the perfect cell's highest level, moved by r²SCAN's step from its k-point to the true top, and the gap of 0.5 eV is HSE06's by our DFT code.", "An electron that might trap itself beside it wasn't sought. Only the nearest neighbours are listed, so longer bonds may be left out."], "caution": "The crystal's structure or ground state is in some doubt; see the notes after the results.", "structure": {"cell": {"a": 5.536, "c": 10.987}, "sites": [["Be", "2a", 0, 0, 0], ["Zn", "2b", 0, 0, 0.5], ["Ge", "4d", 0, 0.5, 0.25], ["As", "8i", 0.2367, 0.2367, 0.1157]], "relaxed_in": "r²SCAN", "starting_structure": "a calculated one from the Alexandria database"}, "values": {"host_band_gap_eV": 0.46, "stable_charges": [0], "transition_levels": []}, "ground_state": {"method": "r²SCAN", "program": "our DFT code", "energy_above_hull_meV_per_atom": 15, "magnetic_order": "none"}, "notes_on_the_results": {"notes": ["The defect is neutral at every Fermi level, with no level found in the gap. No positive state was found to be stable in the gap. No negative state was found to be stable in the gap.", "Counting from the valence-band top, the study from r²SCAN's energies, in the same gap, has no level in the gap.", "At a charge of 0, it has 4 As at 2.40 Å, where Be had 4 As at 2.25 Å.", "The remaining notes are on the crystal's structure and ground state.", "In r²SCAN, a gap as narrow as this crystal's is often half the real one, or less."]}, "run_times": {"this_property": ["Our DFT code, r²SCAN single point, 2 runs (8 atoms): 6 s (75 k-points) and 9 s (245 k-points) on 4 vCPUs (AMD EPYC).", "Our DFT code, r²SCAN single point with band energies, 4 runs (8 atoms, 147 k-points): from 8 s (bands at 7 k-points) to 17 s (bands at 90 k-points) on 4 vCPUs (AMD EPYC), summing to 41 s.", "Our DFT code, HSE06 single point with band energies, 2 runs (8 atoms, 5×5×5 k-mesh, bands at 3 k-points): 78 to 80 s each on 16 vCPUs (AMD EPYC).", "Our DFT code, r²SCAN DFPT permittivity and Born charges with their ground state (8 atoms, 75 k-points): 11 min on 4 vCPUs (AMD EPYC).", "Our DFT code, r²SCAN DFPT Γ-point phonons with their ground state (8 atoms, 75 k-points): 7.8 min on 16 vCPUs (AMD EPYC).", "pydefect, finite-size charge corrections, 12 runs: 2 to 5 s each on 4 vCPUs (AMD EPYC), summing to 35 s.", "Its runs, timed or not, include those on the perfect crystal, and the semilocal search for the defect's structures."]}}